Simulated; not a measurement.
{"step": "CH3CCH* → CH3C* + CH*", "face": "RhAl(110)", "about": "Part of a network of reactions for the thermal atomic layer deposition of RhAl on itself. The slab was cut from the crystal at rev-vdW-DF2's lattice (a = 2.990 Å), and is 6.4 Å thick, with its lowest 50% of atoms held and Al and Rh outermost. In rev-vdW-DF2 it had the lowest surface energy of 8 endings of 5 low-index faces that aren't polar, each in its smallest cell, at chemical potentials midway between those of the film's equilibria with its two neighbouring solids. In rev-vdW-DF2's tests of this slab with Cl, CO and an adatom, a finer k-mesh than the energies' moved an energy of adsorption by up to 0.04 eV (2.3%), a wider cell (where the site was the same) by 0.009 eV (0.5%), and more held layers by 0.06 eV (3.7%), where the percentages are of those energies' mean size.", "method": "Plane-wave PAW DFT in our DFT code. rev-vdW-DF2 made the structures and vibrations, from starts that learned potentials proposed, and r²SCAN+rVV10, optB88-vdW and RPBE are single points on those structures. optB88-vdW is close kin to rev-vdW-DF2, so their agreement shows little, and RPBE has no dispersion, so it binds large fragments too weakly. A star marks what is adsorbed. Each fragment is alone in its cell on a clean face, where a film that grows is crowded and rough. Energies are electronic, with no zero-point energy unless they say so. The slab is Al32Rh32, with its lowest 32 atoms held, in a cell of 1.01 nm² by 22.5 Å, with a dipole correction. Its k-mesh is 2×2 shifted for structures and 3×3 for energies, which are extrapolated from a Gaussian smearing of 0.2 eV. Each energy had a search for lower electronic states. rev-vdW-DF2's also tested for a magnet, and the other methods have spin only where it found one. Wavenumbers are with the slab held still, so by the reduced mass the stretch of a bond to one of its atoms is too low, by up to about half where that atom is much the lighter. Reactants and products are each at their lowest found, and apart, from runs that aren't among those timed here. Free molecules and solids were relaxed in rev-vdW-DF2 too, in cells and meshes of their own, and each method has one cutoff for them and the slab. Atoms count as bonded within 1.22 times the sum of their covalent radii plus 0.1 Å, and hollows of different stacking aren't told apart.", "search": "The learned potential PET-MAD began 18 scans and 40 guesses with the bonds half made, and refined the lowest, which it also tried at 24 other places. Another learned potential climbed from 32 copies of the lowest tops. DFT tried 1 of the lowest paths, and a lower one may exist. Moves between sites and conformers are taken to be faster than the step. One calculator jumped between all these structures, which is the likely cause of any warning on its trajectory's energy.", "known_errors": ["Against 15 barriers of small molecules on Ru, Rh, Ir and NiAl, derived from measurements (three are those of functionals that match molecular beams, one of them RPBE), the mean absolute error was 0.41 eV (46% of the mean size) in rev-vdW-DF2, 0.50 (55%) in r²SCAN+rVV10, 0.35 (39%) in optB88-vdW and 0.16 (18%) in RPBE. On average rev-vdW-DF2 put the 7 from the gas 0.56 eV (77%) too low, the 5 splittings on the surface 0.29 eV (31%) too low and the 3 recombinations 0.28 eV (22%) too high. In rev-vdW-DF2, 29 differences between them of over 0.2 eV (0.87 on average) were 58% off, and 86% had the right sign. So rev-vdW-DF2 missed our pass mark (0.2 eV and 25%, with differences under 50% off and 85% right in sign). RPBE met it. Trends between faces are barely tested. No measured case had a halogen, a precursor or a large ligand, or was on Mo or a silicide.", "A random 162 steps were searched again on PET-MAD alone, about three times as hard and from another seed. In rev-vdW-DF2 its top was over 0.1 eV lower (about 14% of a typical barrier) in 24, and that much higher in 11. Only 10 of the lower ones were converged saddles that lead to the products, and those were at most 0.5 eV lower.", "As a test of the program alone, VASP made r²SCAN+rVV10 single points on the same structures for 1099 steps of smaller fragments without spin. Its barriers differed from our DFT code's by a mean 0.004 eV (0.6% of their mean size), and by at most 0.03."], "outcome": "The top is a saddle that was converged on DFT's forces, with a negative curvature along its mode. DFT relaxations from its two sides gave the structures before and after it. Those could stop at 0.05 eV/Å, so either may be a shelf and no true minimum.", "top_above_the_reactants_eV": {"rev-vdW-DF2": 1.93, "r²SCAN+rVV10": 2.03, "optB88-vdW": 1.93, "RPBE": 2.02, "range": "0.10 eV, 5% of their mean size (0.10 eV without RPBE)"}, "top_above_the_free_molecule_eV": {"rev-vdW-DF2": -0.38, "r²SCAN+rVV10": -0.56, "optB88-vdW": -0.27, "RPBE": 0.57, "range": "1.13 eV, 254% of their mean size (0.29 eV without RPBE)", "signs": "differ, but only by RPBE's"}, "reaction_energy_eV": {"rev-vdW-DF2": 1.42, "r²SCAN+rVV10": 1.49, "optB88-vdW": 1.41, "RPBE": 1.45, "range": "0.08 eV, 6% of their mean size (0.08 eV without RPBE)", "signs": "agree"}, "rates": {"about": "By transition-state theory, at kT/h over the highest in free energy of the top and the two sides, with no tunnelling, diffusion or count of equivalent paths. Where two fragments meet, a constant is per site, and is to be multiplied by both coverages. The adsorbate's atoms vibrate harmonically on a rigid slab, with imaginary modes and those under 50 cm⁻¹ raised to that, which understates the entropy of what is loosely bound.", "°C": [200, 300, 400], "forward": {"rev-vdW-DF2_zero_point_change_to_the_top_eV": -0.09, "rev-vdW-DF2_prefactor_over_the_top_at_300_°C_per_s": "4.9e+12", "log10_rate_constant_per_s": {"rev-vdW-DF2": [-7.1, -3.6, -1.1], "r²SCAN+rVV10": [-8.1, -4.5, -1.9], "optB88-vdW": [-7.0, -3.5, -1.1], "RPBE": [-7.9, -4.3, -1.7], "range": [1.1, 1.0, 0.8], "range_without_RPBE": [1.1, 1.0, 0.8]}}, "backward": {"rev-vdW-DF2_zero_point_change_to_the_top_eV": 0.02, "rev-vdW-DF2_prefactor_over_the_top_at_300_°C_per_s": "7.6e+11", "log10_rate_constant_per_s": {"rev-vdW-DF2": [6.3, 7.3, 7.9], "r²SCAN+rVV10": [5.9, 6.9, 7.7], "optB88-vdW": [6.2, 7.2, 7.8], "RPBE": [5.7, 6.8, 7.5], "range": [0.6, 0.5, 0.4], "range_without_RPBE": [0.4, 0.4, 0.2]}}, "from_the_gas": {"about": "Of an ideal gas that is trapped at every collision, and then either leaves or takes this step, on 15 sites a nm².", "collisions_per_site_and_s_at_10_Pa": [13000.0, 12000.0, 11000.0], "log10_chance_per_collision": {"rev-vdW-DF2": [-0.6, -1.2, -1.6], "r²SCAN+rVV10": [0.0, -0.1, -0.4], "optB88-vdW": [-1.6, -2.1, -2.4], "RPBE": [-10.6, -9.5, -8.7], "range": [10.6, 9.4, 8.3], "range_without_RPBE": [1.6, 2.0, 2.0]}}}, "in_rev-vdW-DF2": {"apart": {"CH3CCH*": "C to 2 Al and 1 Rh (×2)", "CH*": "C to 2 Al and 2 Rh", "CH3C*": "C to 2 Rh"}, "along_the_path": {"before": {"eV_against_the_top_on_the_structures_mesh": -1.62, "parting_C1–C3_Å": 1.35, "bonded": "C to 1 Al and 1 Rh (×2)"}, "top": {"eV_against_the_top_on_the_structures_mesh": 0.0, "parting_C1–C3_Å": 2.24, "bonded": "C to 2 Al and 2 Rh; C to 1 Al and 2 Rh"}, "after": {"eV_against_the_top_on_the_structures_mesh": -0.4, "parting_C1–C3_Å": 3.15, "bonded": "C to 2 Al and 2 Rh; C to 1 Al and 2 Rh"}}, "at_the_top": {"bonds_to_the_slab_Å": {"C1–Al(s)": [1.97, 2.01], "C1–Rh(s)": [2.33, 2.48], "C3–Rh(s)": [1.99, 2.01], "C3–Al(s)": [2.33]}, "own_bonds_Å": {"C1–H2": 1.09, "C3–C4": 1.49, "C4–H5": 1.1, "C4–H6": 1.1, "C4–H7": 1.1}, "bader_charge_e": -1.58, "bader_charges_e": {"C1": -1.33, "H2": 0.06, "C3": -0.45, "C4": 0.04, "H5": 0.04, "H6": 0.04, "H7": 0.03}, "work_function_eV": {"clean": 5.05, "with_it": 4.47}, "d_band_centre_of_the_bonded_atoms_when_clean_eV": -1.61, "largest_move_of_a_slab_atom_Å": 0.28, "wavenumbers_cm-1": "301i 128 170 191 262 384 420 485 520 741 843 933 970 1105 1328 1390 1399 2906 2967 2986 3045", "structure_Å": "C1 0.00 0.00 1.08; H2 0.06 0.17 2.16; C3 0.58 -2.15 1.30; C4 0.67 -2.25 2.78; H5 1.19 -3.19 3.03; H6 -0.34 -2.32 3.24; H7 1.21 -1.41 3.24; Al(s) 0.92 1.41 -0.02; Al(s) -1.15 -1.22 0.04; Rh(s) 1.68 -1.14 -0.05; Rh(s) -1.72 1.30 -0.16; Rh(s) 0.05 -3.47 -0.09"}}, "notes": ["No barrier was sought between the gas and its adsorbed state."], "run_times": ["a search for a fragment's poses with the learned potential PET-MAD (71 atoms): 335 s on 16 vCPUs (Intel Xeon).", "a search for a step's saddles with the learned potential PET-MAD (71 atoms): 688 s on 16 vCPUs (AMD EPYC).", "rev-vdW-DF2 search for a saddle and its ends in our DFT code, with the learned potential PET-MAD choosing the steps (71 atoms): 307 s on 16 vCPUs (AMD EPYC).", "rev-vdW-DF2 relaxation of a slab in our DFT code (64 atoms): 21 s on 16 vCPUs (AMD EPYC).", "rev-vdW-DF2 single point on a slab in our DFT code, with a search for lower electronic states, 3 runs (64 to 71 atoms): 12 to 141 s each on 16 vCPUs (AMD EPYC).", "r²SCAN+rVV10 single point on a slab in our DFT code, with a search for lower electronic states, 2 runs (64 to 71 atoms): 55 to 173 s each on 16 vCPUs (AMD EPYC).", "optB88-vdW single point on a slab in our DFT code, with a search for lower electronic states, 2 runs (64 to 71 atoms): 19 to 41 s each on 16 vCPUs (AMD EPYC, Intel Xeon).", "RPBE single point on a slab in our DFT code, with a search for lower electronic states, 2 runs (64 to 71 atoms): 16 s each on 16 vCPUs (AMD EPYC).", "searches for saddles and their ends with a learned potential, and not DFT (71 atoms): 21 s on one shared H100.", "rev-vdW-DF2 force constants of an adsorbate by finite differences in our DFT code, 2 runs (71 atoms): 157 to 677 s each on 16 vCPUs (AMD EPYC, Intel Xeon)."]}